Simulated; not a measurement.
{"formula": "LuWO4", "space_group": "I4_1/a", "property": "refractive index and optical absorption", "method": {"name": "r²SCAN+U by independent particles, moved to HSE06's gap, without excitons, local fields, phonons or spin–orbit coupling", "program": "dft", "known_error": "We have no test on magnets, and in our tests on 54 other crystals with direct gaps over 1.2 eV, it missed the refractive index measured below the gap by 3% on average."}, "notes": ["Those differ slightly, which adds to the error of any difference between the runs, and can by itself fail a check.", "In a magnet one shift for all transitions is crude, and those within an ion's own shell, which colour many such crystals, are missing. If p, d or f levels of W form a band edge, spin–orbit coupling mixes them, which can brighten a weak or forbidden transition, though not one that parity forbids, and can shrink the spread between polarisations.", "Spin–orbit coupling, which is left out, may change the gap and this spectrum.", "r²SCAN puts lutetium's filled 4f level too high, so it may form the valence top here or mix into it, where a real crystal's doesn't.", "The onsets share the error of HSE06's gap. In our one test on a magnet of a 4d or 5d metal HSE06's gap was about 2 eV wider than the measured one, and in 44 magnetic insulators of 3d metals it missed by 0.7 eV on average.", "The remaining notes are on the crystal's structure and ground state.", "The gap in r²SCAN+U may be too narrow, but a U on Mo or W can also open a gap in a crystal that is really a metal.", "The magnetic orders were compared without spin–orbit coupling, which is strong on W, and can change which is lowest.", "r²SCAN+U can choose the wrong magnetic order, or give one to a crystal that really has none.", "A U can give moments to a compound with one d electron that really has none, as it does the metal SrVO₃, and VO₂, whose ions really pair."], "caution": "Some of these results are doubtful; see the notes after them.", "values": {"refractive_index_at_long_wavelengths": 2.22, "electronic_permittivity": 4.91, "refractive_index_at_589_nm": 2.28, "refractive_index_at_589_nm_by_polarisation": {"across c": 2.32, "along c": 2.2}, "birefringence_at_long_wavelengths": 0.06, "birefringence_at_589_nm": 0.139, "abbe_number": null, "onset_of_direct_absorption_at_1_per_μm_eV": 1.89, "onset_above_band_gap_eV": 0.14, "onset_of_direct_absorption_at_10_per_μm_eV": 4.64, "direct_absorption_at_589_nm_per_μm": 1.0, "efficiency_of_an_ideal_solar_cell_0.5_μm_thick_by_direct_absorption_percent": 14.9}, "structure": {"origin_choice": 2, "cell": {"a": 5.154, "c": 10.831}, "sites": [["Lu", "4a", 0, 0.25, 0.125], ["W", "4b", 0, 0.25, 0.625], ["O", "16f", 0.1808, 0.0095, 0.2913]], "relaxed_in": "r²SCAN+U (U = 3 eV on W)", "starting_structure": "a calculated one from the Alexandria database"}, "ground_state": {"method": "r²SCAN+U", "program": "dft", "energy_above_hull_meV_per_atom": 38, "magnetic_order": "antiferromagnetic"}, "notes_on_the_results": {"notes": ["Every transition is moved up by 0.11 eV, which makes the least direct gap 1.81 eV, as in HSE06. The band gap in HSE06 is 1.75 eV, and without phonons nothing is absorbed between the two.", "The transition across r²SCAN+U's least direct gap is forbidden or nearly so: its Kane energy 2|p|²/m is under 0.01 eV. The first transition at that point whose mean Kane energy is 1 eV or more lies 2.94 eV higher.", "Some polarisation reaches 1 per μm at 1.86 eV, but from 2.67 to 2.91 eV none does, and only at 3.13 eV do they all. By axis, it is first reached at 3.11 eV across c and 1.86 eV along c. In between, the strongest absorption falls back to 0.63 per μm, at 2.70 eV.", "Up to 9 eV, the mean ε₂, smoothed, has peaks of 0.23 at 2.0 eV, 0.71 at 3.8 eV and 5.3 at 7.3 eV.", "Light of 589 nm lies above the direct gap, so the index there is the real part of a complex one, which we haven't tested and which can change fast with the wavelength. The mean index doesn't rise from 656 nm to 486, where it is 2.33 and 2.30, so it has no Abbe number.", "Sunlight (AM1.5G) offers 21.1 mA/cm² above the band gap of 1.75 eV, of which a film 500 nm thick on a mirror, with no reflection at its front, absorbs 11.3 by direct transitions. With only the radiative loss of a perfect absorber with that gap, a film's efficiency would be 14.9%.", "The order of its spins splits polarisations that the given structure makes alike, so the spread of the onsets is unsure, and the birefringence may owe something to that order.", "A weaker band lies below the main absorption, and the onset at 1 per μm may be either's.", "HSE06 can hold up moments and open a false gap in a compound of a 4d or 5d metal that is really a metal, as many ruthenates and molybdates are.", "The remaining notes are on the crystal's structure and ground state.", "Another structure of this formula, one from the Materials Project in space group P2/c, lies 29 meV per atom below the crystal."]}, "run_times": {"this_property": ["HSE06 single point with band energies (24 atoms, 30 k-points, bands at 6 k-points, spin-polarised): 47 s on 16 vCPUs (AMD EPYC).", "PBEsol+U single point, 2 runs (24 atoms, 12 k-points, spin-polarised): 12 to 13 s each on 4 vCPUs (AMD EPYC).", "PBEsol+U search for the lowest filling of the orbitals (24 atoms, 12 k-points, spin-polarised, light settings): 1.7 min on 4 vCPUs (AMD EPYC).", "HSE06 single point with band energies (24 atoms, 30 k-points, bands at 6 k-points, spin-polarised): 8.6 min on 16 vCPUs (AMD EPYC).", "r²SCAN+U single point with independent-particle optics, 2 runs (24 atoms, 128 k-points, spin-polarised): 58 s (1 k-point for the optics, 73 empty bands) and 38 min (106 empty bands) on 16 vCPUs (AMD EPYC).", "Together these used 13 vCPU-hours."]}}